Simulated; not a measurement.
{"formula": "CaSiN2", "space_group": "Pbca", "property": "point defect", "of": {"defect": "S on N's site", "site": ["N", "8c", 0.1486, 0.7231, 0.0354]}, "method": {"name": "HSE06 supercell at one k-point, with the atoms held where r²SCAN left them after a search in PBEsol, and corrected for its size", "program": "VASP 6.6.1, with our DFT code for the band gap and the permittivities, and pydefect 0.10.1 for the correction", "known_error": "Twenty donors' levels were 0.13 eV from measured ones on average, but the eight deeper than 0.1 eV were 0.3 off and the worst 1.2."}, "notes": ["Only the nearest neighbours are listed, so longer bonds may be left out.", "The remaining notes are on the crystal's structure and ground state.", "A real form can lie above another if it is made at high pressure or temperature. DFT can also misrank two forms, as r²SCAN puts rutile above anatase, and hcp Co above bcc.", "The gap in r²SCAN is typically 20 to 30% too narrow, by our tests."], "caution": "Some of these results are doubtful; see the notes after them.", "values": {"host_band_gap_eV": 4.75, "stable_charges": [1, -1], "transition_levels": [{"charges": "+1/-1", "above_valence_band_eV": 3.97, "below_conduction_band_eV": 0.78}]}, "structure": {"cell": {"a": 5.121, "b": 10.196, "c": 14.788}, "sites": [["Ca", "8c", 0.1521, 0.2257, 0.1875], ["Ca", "8c", 0.241, 0.509, 0.5651], ["Si", "8c", 0.1837, 0.23, 0.4373], ["Si", "8c", 0.2272, 0.5163, 0.812], ["N", "8c", 0.0949, 0.5232, 0.2156], ["N", "8c", 0.1486, 0.7231, 0.0354], ["N", "8c", 0.1953, 0.5732, 0.4091], ["N", "8c", 0.2234, 0.1799, 0.8382]], "relaxed_in": "r²SCAN", "starting_structure": "a measured one from the Crystallography Open Database"}, "ground_state": {"method": "r²SCAN", "program": "our DFT code", "energy_above_hull_meV_per_atom": 14, "magnetic_order": "none"}, "notes_on_the_results": {"notes": ["Charges from +1 to −1 were calculated, in a supercell of 128 atoms whose images lie 10.2 Å apart. There, at one mean-value k-point, away from Γ, VASP relaxed 13 defect structures with PBEsol, and then, with r²SCAN, the best at each charge that the defect held. A relaxation stops, often at its first step in the second functional, once it is predicted to gain under 4 meV more in the first or 8 meV in the second, and that gain is counted. One that runs out of steps may have up to 50 meV left. The size correction (after Kumagai and Oba) uses a static permittivity of 10.9 to 17.4 by axis. Of three sites it is on the one that is lowest at a charge of +1, by 0.43 and 0.74 eV in PBEsol. Its other charges were started only there, and on another site its levels may differ. Of the four sites that N has, only three were calculated.", "VASP then ran HSE06 on four of the defect's structures and on the perfect cell, with the atoms held. Those are the states that were stable in r²SCAN or might become so, and the hybrid hasn't tested any other charge. The valence-band top is the perfect cell's highest level, moved by r²SCAN's step from its k-point to the true top, and the gap of 4.7 eV is HSE06's by our DFT code.", "As the Fermi level rises through the gap, the defect's charge goes from +1 to −1. (+1/−1) lies 3.97 eV above the valence-band top and 0.78 eV below the conduction-band bottom. It takes more than one electron at once (negative U), and there the charge 0 lies 0.45 eV higher.", "Counting from the valence-band top, the study from r²SCAN's energies, in the same gap, has (+1/−1) at 3.97 eV.", "At a charge of +1, it has 2 Si at 2.17 Å and 3 Ca at 2.64 to 3.03 Å, where N had 2 Si at 1.75 Å and 3 Ca at 2.47 to 2.81 Å. At a charge of −1, it has 1 Si at 2.11 Å and 3 Ca at 2.44 to 2.75 Å, where N had 2 Si at 1.75 Å and 2 Ca at 2.47 Å (of which 1 Si is now 2.80 Å away), and lies 1.2 Å off the site, and one N atom has moved 1.1 Å away from the defect's site.", "HSE06 often makes so wide a gap too narrow, by a few tenths of an eV or, in the widest, by over 2 eV, so levels may lie further from one edge or both than is given, and one just inside the true gap may be missed.", "The remaining notes are on the crystal's structure and ground state.", "The crystal lies 14 meV per atom above another structure of this formula, one from our own calculations in space group P2_12_12_1."]}, "run_times": {"this_property": ["Our DFT code, r²SCAN single point (64 atoms, 16 k-points): 15 s on 16 vCPUs (AMD EPYC).", "Our DFT code, HSE06 single point with band energies (64 atoms, 8 k-points, bands at 1 k-point): 3.4 min on 32 vCPUs (AMD EPYC).", "Our DFT code, r²SCAN single point with band energies (64 atoms, 30 k-points, bands at 4 k-points): 25 s on 16 vCPUs (AMD EPYC).", "Our DFT code, r²SCAN DFPT Γ-point phonons, permittivity and Born charges with their ground state (64 atoms, 16 k-points, further k-points of its own for the field's response): 5.7 min on 16 vCPUs (AMD EPYC).", "pydefect, finite-size charge corrections, 21 runs: 2 to 10 s each on 4 vCPUs (AMD EPYC), summing to 81 s.", "Its runs, timed or not, include those on the perfect crystal, and the semilocal search for the defect's structures."]}}